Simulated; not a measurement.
{"formula": "K2CrH2F8", "space_group": "P2_1/c", "property": "band gap", "method": {"name": "HSE06, without phonons or spin–orbit coupling", "program": "dft", "known_error": "In our tests on 44 magnetic insulators of 3d metals, HSE06 missed the measured gap, mostly an edge of absorption, by 0.7 eV on average, and was usually too wide."}, "notes": ["Excitations within a partly filled d shell can absorb light far below this gap.", "The remaining notes are on the crystal's structure and ground state.", "r²SCAN+U can choose the wrong magnetic order, or give one to a crystal that really has none."], "caution": "The crystal's structure or ground state is in some doubt; see the notes after the results.", "values": {"band_gap_eV": 3.49, "gap_type": "direct", "valence_top_at": "Γ", "conduction_bottom_at": "Γ", "least_direct_gap_eV": 3.49, "sizes_of_the_largest_moments_within_atomic_spheres_μB": {"Cr": 1.63}}, "structure": {"cell": {"a": 5.223, "b": 7.996, "c": 8.448, "beta": 92.1}, "sites": [["K", "4e", 0.4249, 0.1864, 0.7094], ["Cr", "2a", 0, 0, 0], ["H", "4e", 0.1351, 0.6684, 0.0538], ["F", "4e", 0.0916, 0.2258, 0.9632], ["F", "4e", 0.1726, 0.005, 0.1888], ["F", "4e", 0.2973, 0.6087, 0.0623], ["F", "4e", 0.2848, 0.5675, 0.4059]], "relaxed_in": "r²SCAN+U (U = 1 eV on Cr)", "starting_structure": "a calculated one from the Materials Project"}, "ground_state": {"method": "r²SCAN+U", "program": "dft", "energy_above_hull_meV_per_atom": 0, "band_gap_eV": 1.46, "magnetic_order": "ferromagnetic", "kind_of_order_is_decided_in_this_method": false}, "notes_on_the_results": {"notes": ["Both edges belong to the majority spin.", "The remaining notes are on the crystal's structure and ground state.", "The magnetic order is undecided, since the lowest states are too close to rank with confidence."]}, "run_times": {"this_property": ["HSE06 single point with band energies (26 atoms, 24 k-points, bands at 4 k-points, spin-polarised): 90 s on 16 vCPUs (AMD EPYC)."]}}